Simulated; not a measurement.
{"formula": "Rb3Ce2HfSe6", "space_group": "C2/m", "property": "electric field gradients and quadrupole couplings", "method": {"name": "r²SCAN+rVV10", "program": "dft", "known_error": "In our tests on 74 crystals, none a known magnet or with a U, 83 quadrupole couplings lay typically 10% from the measured ones, but small ones can be far off, and in four salts with nearly degenerate d orbitals Fe's Mössbauer splittings were mostly 1.6 to 3 times too large."}, "notes": ["The gradients are for atoms at rest. Vzz is the tensor's principal value of largest size. A coupling is the size of eQVzz/h, for the isotope's tabulated quadrupole moment Q (Stone, IAEA, INDC(NDS)-0833, 2021). A site's number counts its element's sites in the structure's order.", "Spin–orbit coupling is left out, which can move the gradients at and beside Ce and Hf. In our tests it moved some heavy elements' by next to nothing, and Bi's in Bi₂Se₃ by over half.", "The gradients are those of the magnetic state, whose order, uneven filling of the orbitals or slight distortion can give a site a gradient or an asymmetry that the structure's symmetry forbids. Where it makes a site's atoms differ, the largest is given. An NQR line leaves out the hyperfine field of that order, which would split it.", "The remaining notes are on the crystal's structure and ground state.", "r²SCAN leaves the 4f electron of trivalent Ce at the Fermi level, which can make an insulator a metal. A partly filled 4f shell has several states in r²SCAN, and a calculation can end in one that is up to 0.1 eV per atom above the lowest.", "r²SCAN+rVV10 can give a metal moments that are too large, or that the real one lacks, and can choose the wrong order."], "caution": "Some of these results are doubtful; see the notes after them.", "values": {"sites": {"Rb1": {"Vzz_1e21_V_per_m2": -6.05, "asymmetry": 0.2, "Vzz_axis": "at 37° to its shortest bond (to Se)", "isotope": "87Rb", "quadrupole_coupling_size_MHz": 19.5, "highest_NQR_line_MHz": 9.83}, "Rb2": {"Vzz_1e21_V_per_m2": -5.41, "asymmetry": 0.02, "Vzz_axis": "at 36° to its shortest bond (to Se)", "isotope": "87Rb", "quadrupole_coupling_size_MHz": 17.5, "highest_NQR_line_MHz": 8.74}, "Ce": {"Vzz_1e21_V_per_m2": null}, "Hf": {"Vzz_1e21_V_per_m2": -3.5, "asymmetry": 0.21, "isotope": "177Hf", "quadrupole_coupling_size_MHz": 286, "highest_NQR_line_MHz": 60.9}, "Se1": {"Vzz_1e21_V_per_m2": 5.96, "asymmetry": 0.01}, "Se2": {"Vzz_1e21_V_per_m2": 5.75, "asymmetry": 0.03}}}, "structure": {"cell": {"a": 7.316, "b": 12.671, "c": 8.272, "beta": 107.23}, "sites": [["Rb", "2a", 0, 0, 0], ["Rb", "4g", 0, 0.3268, 0], ["Ce", "4h", 0, 0.1659, 0.5], ["Hf", "2d", 0, 0.5, 0.5], ["Se", "4i", 0.261, 0, 0.7012], ["Se", "8j", 0.2197, 0.3465, 0.6986]], "relaxed_in": "r²SCAN+rVV10", "starting_structure": "a calculated one from the Alexandria database"}, "ground_state": {"method": "r²SCAN+rVV10", "program": "dft", "energy_above_hull_meV_per_atom": 49, "magnetic_order": "antiferromagnetic", "kind_of_order_is_decided_in_this_method": false}, "notes_on_the_results": {"notes": ["In 10²¹ V/m², Vzz comes out as +2.91 (asymmetry 0.12) at Ce. That isn't given as a value, since the f shell may be partly filled, and this calculation can't be relied on for which of its orbitals are filled.", "At Hf, Se1 and Se2, a coarser mesh of k-points may change the gradient by up to a quarter, or by 0.04 × 10²¹ V/m² where it is small.", "The remaining notes are on the crystal's structure and ground state.", "The magnetic order is undecided, since the lowest states are too close to rank with confidence.", "The ground state's Fermi level lies about 0.3 eV above a gap of about 0.4 eV, with 2 electrons between them for every 24 atoms."]}, "run_times": {"this_property": ["r²SCAN+rVV10 single point with electric field gradients, 3 runs (24 atoms, spin-polarised): from 12 min (147 k-points) to 17 min (288 k-points) on 16 vCPUs (Intel Xeon), summing to 44 min."]}}